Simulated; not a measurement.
{"formula": "RbSnGeCl5", "space_group": "C2/c", "property": "orbital make-up of the electronic states", "method": {"name": "r²SCAN+rVV10, with Löwdin's projections of the states", "program": "our DFT code", "known_error": "In our tests on 61 crystals, our DFT code and VASP agreed within 0.05 eV on a centre and 1 point on a share nine times in ten, but another choice of orbitals often changes a share by 10 to 60% of itself, and typically moves a centre by 0.1 eV, or by 0.3 for an early metal's d and 0.7 for a metal's p."}, "notes": ["Our DFT code projects the states on free atoms' orbitals, made orthogonal by Löwdin's method, and our own script averages over energy, so counts and shares are approximate.", "A shell's centre is the mean energy of the middle 80% of its filled states, over all its element's atoms, and its marks are the means around their 10% and 90% points. Its count includes its share of the bonds, so a formally empty shell has one too.", "Energies are from the valence-band top, and states are counted down to −17 eV. A shell may have gaps between its marks, so its centre is a mean and needn't be a level. Weight in a distant band can pull a mark far out, and the centre too.", "The shares of the highest filled and the lowest empty state are means over any states that are degenerate with them. Those within 0.3 eV can differ, since a flatter band nearby can outweigh that state.", "The rest of the states lies in shells that aren't named, such as most elements' outer s, or in no orbital, as between the atoms. Most metals' empty p shells aren't projected on, so their neighbours' counts and shares take in part of that weight.", "These states are calculated without spin–orbit coupling, which would split Rb 4p and Sn 5p.", "The remaining notes are on the crystal's structure and ground state.", "The gap of a halide in r²SCAN+rVV10 is typically 25 to 35% too narrow, by our tests."], "values": {"filled_shells": {"Rb 4p": {"electrons_per_atom": 6.0, "centre_eV": -10.02, "lower_mark_eV": -10.1, "upper_mark_eV": -10.0}, "Sn 5s": {"electrons_per_atom": 1.9, "centre_eV": -4.96, "lower_mark_eV": -8.1, "upper_mark_eV": -0.4}, "Sn 5p": {"electrons_per_atom": 1.3, "centre_eV": null, "lower_mark_eV": null, "upper_mark_eV": -2.5}, "Ge 4s": {"electrons_per_atom": 1.9, "centre_eV": -6.15, "lower_mark_eV": -10.5, "upper_mark_eV": -0.9}, "Ge 4p": {"electrons_per_atom": 1.6, "centre_eV": null, "lower_mark_eV": null, "upper_mark_eV": -1.9}, "Cl 3p": {"electrons_per_atom": 5.5, "centre_eV": -2.92, "lower_mark_eV": -4.8, "upper_mark_eV": -1.6}}, "shares_within_0.3_eV_of_the_valence_band_top_percent": {"Cl 3p": 60, "Sn 5s": 33, "Ge 4p": 2, "Ge 4s": 2, "Sn 5p": 1, "the rest": 2}, "shares_within_0.3_eV_of_the_conduction_band_bottom_percent": {"Sn 5p": 49, "Ge 4p": 29, "Cl 3p": 9, "the rest": 13}, "shares_of_the_highest_filled_state_percent": {"Cl 3p": 61, "Sn 5s": 34, "Ge 4p": 2, "Ge 4s": 1, "the rest": 2}, "shares_of_the_lowest_empty_state_percent": {"Sn 5p": 43, "Ge 4p": 34, "Cl 3p": 8, "the rest": 15}}, "structure": {"cell": {"a": 10.068, "b": 11.134, "c": 9.807, "beta": 113.67}, "sites": [["Rb", "4e", 0, 0.0885, 0.25], ["Sn", "4c", 0.25, 0.25, 0], ["Ge", "4e", 0, 0.4939, 0.25], ["Cl", "4e", 0, 0.7973, 0.25], ["Cl", "8f", 0.0262, 0.3458, 0.0868], ["Cl", "8f", 0.216, 0.0131, 0.0878]], "relaxed_in": "r²SCAN+rVV10", "starting_structure": "a calculated one from the Alexandria database"}, "ground_state": {"method": "r²SCAN+rVV10", "program": "our DFT code", "energy_above_hull_meV_per_atom": 95, "magnetic_order": "none"}, "notes_on_the_results": {"notes": ["Part of Sn 5p lies far down, among the s bands, which pull its lower mark down to −15.1 eV, and can pull its centre too, which comes out at −5.43 eV, so neither is given as a value.", "Part of Ge 4p lies far down, among the s bands, which pull its lower mark down to −15.4 eV, and can pull its centre too, which comes out at −5.34 eV, so neither is given as a value.", "The highest energy at which Rb 4p holds most of the states is −9.96 eV, and the next band begins 1.80 eV above that."]}, "run_times": {"this_property": ["Our DFT code, r²SCAN+rVV10 single point with density of states (16 atoms, 48 k-points, 448-point k-mesh for the density of states): 96 s on 16 vCPUs (Intel Xeon)."]}}